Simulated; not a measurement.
{"reaction": "GeCl2(CO) → GeCl2 + CO", "what": "Loss of CO from carbonyldichlorogermanium as a neutral molecule, in the gas", "ligands": {"CO": "carbonyl"}, "about": "Each species is calculated as one uncharged molecule in vacuum, in its lowest form found, whatever its form in a real solid, liquid or vapour. Molecules are chosen to fill series, and some have never been made.", "series": ["Loss of CO from MCl2(CO) as a neutral molecule, in the gas", "Loss of L from GeCl2L as a neutral molecule, in the gas"], "method": {"program": "The DFT code, in Gaussian basis sets, with all electrons and scalar relativity (X2C).", "structures": "Shapes, conformers and spins were searched with the learned potential OrbMol-v2. The lowest few of each spin were then relaxed in PBE0-D3(BJ), which also gave the harmonic vibrations. That used x2c-TZVPPall on C and H, and the energies' basis on other atoms.", "energies": "Single points on those structures, each with a search for lower electronic states, in x2c-TZVPPall (quadruple zeta from K on) with added diffuse functions, and with no counterpoise correction. Open shells are unrestricted, and so is a singlet where that lowers it. Each species has the spin that is lowest in ωB97M-V, which is the main method. ωB97M(2) is a double hybrid.", "CCSD(T)": "On restricted Hartree–Fock orbitals, in x2c-TZVPPall, plus MP2's change on going to x2c-QZVPPall with added diffuse functions. Hf to Hg instead have cc-pwCVTZ-PP and cc-pwCVQZ-PP, with core potentials. The valence is correlated, with any shells just under it, and the rest is frozen. It isn't extrapolated to a complete basis.", "thermal_terms": "An ideal gas at 1 bar, of rigid rotors with PBE0-D3(BJ)'s unscaled harmonic vibrations. The entropy of modes under about 100 cm⁻¹ is damped by Grimme's formula. Only one conformer counts, so entropies and free energies of floppy molecules are rough. All the methods share these terms, and the spin–orbit shift.", "charges_and_bond_orders": "Intrinsic charges and spin populations come from the DFT code's own form of intrinsic atomic orbitals, and bond orders are Wiberg–Mayer indices in similar orbitals.", "spin_orbit_coupling": "Only degenerate radicals' first-order lowering is counted, from their PBE0 orbitals, or for a free atom from the DFT code's built-in PBE atom."}, "check_against_measurements": "This reaction counts as unchecked, as the check had too few cases like it. On 25 measured binding enthalpies of neutral ligands (mostly CO on transition metals, and amines and ethers on group 13), ωB97M-V is off by a mean of 13 kJ/mol (12%), and misses the marks that were set beforehand.", "check_of_the_search": "Of 139 random reactions that were searched again, with 2.5 times the effort and other random starts, 0 of 263 species and 2 of 32 saddles came out over 4 kJ/mol lower. The largest fall in a barrier was 41 kJ/mol (13%). The reaction enthalpies moved by a mean of 0.1 kJ/mol (0.04%). That leaves out 1 whose repeat hadn't ended.", "products_less_reactants": {"enthalpy_at_298_K_kJ_per_mol": {"ωB97M-V": 9.9, "PBE0-D3(BJ)": 15.0, "r²SCAN-D4": 12.6, "ωB97M(2)": 9.3, "CCSD(T)": 6.7}, "agreement": "The 5 values agree on its sign. They span 8 kJ/mol, or 84% of ωB97M-V's.", "its_parts_kJ_per_mol": {"ωB97M-V electronic energy": 14.1, "spin–orbit shift": 0.0, "PBE0-D3(BJ) zero-point energy": -3.4, "heating to 298 K": -0.8}, "PBE0-D3(BJ)_entropy_at_298_K_J_per_mol_K": 116, "ωB97M-V_Gibbs_energy_at_1_bar_kJ_per_mol": {"298 K": -25, "500 K": -50, "700 K": -76}, "D3(BJ)_dispersion's_part_of_PBE0's_value_kJ_per_mol": 6.7}, "the_broken_bond_in_PBE0-D3(BJ)": {"ligand": "CO", "binds": "not bonded to the centre", "distances_Å": {"Ge–C": 2.658}, "bond_order": 0.27, "ligand's_intrinsic_charge_e": 0.11, "ligand's_Bader_charge_e": 0.03, "electronic_energy_to_part_the_unrelaxed_fragments_kJ_per_mol": 20, "their_relaxation_afterwards_kJ_per_mol": {"the rest": -1, "the ligand": 0}}, "ceilings_on_the_rate": {"method": "A rough ceiling, as no path was searched: the equilibrium constant, times the rate at which the two products would rejoin if every collision of hard spheres 5 Å across did so, and at most kT/h. A barrier to rejoining, a change of spin or the need to line up makes the real rate lower, perhaps by powers of ten. It's the forward rate alone, in the high-pressure limit, so a small molecule at a reactor's pressure can be far slower, and a surface far faster. The rates aren't checked against measurements, and an error of 10 kJ/mol changes one 8-fold at 300 °C. The methods share their entropies, whose error can be tenfold too, and isn't in the spread.", "200 °C": "In every method it's at the cap that kT/h sets, 10^13.0 per s, so the energies don't limit it.", "300 °C": "In every method it's at the cap that kT/h sets, 10^13.1 per s, so the energies don't limit it.", "400 °C": "In every method it's at the cap that kT/h sets, 10^13.1 per s, so the energies don't limit it."}, "species": [{"species": "GeCl2(CO)", "name": "carbonyldichlorogermanium", "formula": "CCl2GeO", "spin": "singlet", "starts_relaxed": {"by the learned potential": 32, "by DFT, until clearly higher": 5}, "in_PBE0-D3(BJ)": {"bonds_to_the_centre": [{"ligand": "Cl", "count": 2, "distances_Å": {"Ge–Cl": 2.207}, "bond_order": 0.95, "relaxed_force_constant_N_per_m": 179, "ligand's_intrinsic_charge_e": -0.34}, {"ligand": "CO", "count": 1, "binds": "not bonded to the centre", "distances_Å": {"Ge–C": 2.658}, "bond_order": 0.27, "ligand's_intrinsic_charge_e": 0.11}], "angles_degrees": {"Cl–Ge–Cl": [100]}, "centre's_charge_e": {"intrinsic": 0.57, "Bader": 1.15}, "dipole_moment_D": 2.75, "highest_filled_level_eV": -7.92, "orbital_gap_eV": 5.67, "zero_point_energy_kJ_per_mol": 22.4, "entropy_at_298_K_J_per_mol_K": 377, "strongest_harmonic_infrared_bands_[cm⁻¹,km/mol]": [[145, 2], [206, 3], [362, 112], [387, 47], [2270, 90]], "atoms_Å": "Ge 0.000 0.000 0.000; Cl -1.586 -0.028 -1.534; Cl 1.682 0.749 -1.215; C -0.643 2.561 0.308; O -0.897 3.646 0.199"}}, {"species": "GeCl2", "name": "germanium dichloride", "formula": "Cl2Ge", "spin": "singlet", "spins_tried": ["singlet", "triplet"], "starts_relaxed": {"by the learned potential": 14, "by DFT, until clearly higher": 7}, "in_PBE0-D3(BJ)": {"bonds_to_the_centre": [{"ligand": "Cl", "count": 2, "distances_Å": {"Ge–Cl": 2.182}, "bond_order": 1.04, "relaxed_force_constant_N_per_m": 213, "ligand's_intrinsic_charge_e": -0.31}], "angles_degrees": {"Cl–Ge–Cl": [100]}, "centre's_charge_e": {"intrinsic": 0.61, "Bader": 1.14}, "dipole_moment_D": 2.1, "highest_filled_level_eV": -8.22, "orbital_gap_eV": 5.13, "zero_point_energy_kJ_per_mol": 5.6, "entropy_at_298_K_J_per_mol_K": 296, "strongest_harmonic_infrared_bands_[cm⁻¹,km/mol]": [[155, 2], [380, 124], [403, 49]], "atoms_Å": "Ge 0.000 0.000 0.000; Cl 1.237 0.302 -1.771; Cl 1.312 -1.291 1.171"}}, {"species": "CO", "name": "carbon monoxide", "formula": "CO", "smiles": "[C-]#[O+]", "spin": "singlet"}], "notes_on_the_results": {"remarks": ["In the lowest form found, CO is only loosely held, over 1.3 times the sum of the covalent radii from the centre."]}, "run_times": ["search over shapes, conformers and spins, with the learned potential OrbMol-v2, 3 runs (2 to 5 atoms): 11 to 26 s each on 4 vCPUs (AMD EPYC, Intel Xeon).", "PBE0-D3(BJ) relaxations and vibrations, in the DFT code, 3 runs (2 to 5 atoms): 6 to 295 s each on 4 vCPUs (AMD EPYC).", "single points in four functionals, with PBE0's charges and bond orders, in the DFT code, 3 runs (2 to 5 atoms): 9 to 79 s each on 4 vCPUs (AMD EPYC).", "CCSD(T) in a triple-zeta basis, and MP2 in a quadruple-zeta one, in the DFT code (5 atoms): 26 s on 8 vCPUs (AMD EPYC).", "CCSD(T) in a triple-zeta basis, and MP2 in a quadruple-zeta one, in the DFT code, 2 runs (2 to 3 atoms): 3 to 6 s each on 4 vCPUs (AMD EPYC).", "PBE0-D3(BJ) single points of the two unrelaxed fragments, in the DFT code (3 atoms): 8 s on 4 vCPUs (AMD EPYC)."]}